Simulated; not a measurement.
{"formula": "Ti4PtC2", "space_group": "Cmcm", "property": "optical response and colour of a metal", "method": {"name": "r²SCAN", "program": "dft", "known_error": "In our tests on 21 metals, its reflectance near 633 nm missed the measured one by 4 percentage points in the median, but by 19 to 28 in copper, TiN and AuAl₂, and in an earlier test by 38 in VN."}, "notes": ["The spectrum is that of independent particles, without local fields or spin–orbit coupling. The free electrons' damping isn't calculated, but taken as 0.1 eV. The transitions between bands are smeared by 0.1 eV, and their lifetimes, which would smooth peaks and dips, are left out.", "A reflectance is a flat surface's at normal incidence, and the colour is that of its mirror reflection in daylight. They and ε are means over polarisations. The film is free-standing and has that mean ε, and the sunlight is AM1.5G. The sphere is far smaller than the wavelength, and a value for a range is a mean over photon energy. The dip is the lowest clear local minimum from 390 to 750 nm, and its place is only rough.", "The lowest plasmon is taken as the first energy at which ε₁ rises through zero with an ε₂ under 2, or under 5 if that zero is sharp. The strongest peak of energy loss can lie far higher. Over 8 eV ε₁ often grazes zero, so the plasmon can be many eV wide, and another zero could have counted. Its energy hasn't been tested against measurement."], "structure": {"cell": {"a": 3.114, "b": 10.512, "c": 11.174}, "sites": [["Ti", "4a", 0, 0, 0], ["Ti", "4c", 0, 0.4207, 0.25], ["Ti", "8f", 0, 0.2632, 0.6047], ["Pt", "4c", 0, 0.1087, 0.25], ["C", "8f", 0, 0.3654, 0.0587]], "relaxed_in": "r²SCAN", "starting_structure": "a calculated one from the Alexandria database"}, "values": {"unscreened_plasma_energy_of_free_electrons_eV": 3.53, "least_unscreened_plasma_energy_over_polarisations_eV": 1.93, "polarisation_of_plasmon_and_onset": "along a", "lowest_plasmon_eV": 13.13, "interband_onset_eV": null, "reflectance_percent": {"450 nm": 46, "550 nm": 45, "633 nm": 48, "650 nm": 48}, "permittivity_at_633_nm": {"ε1": 2.2, "ε2": 15}, "dip_in_reflectance": {"wavelength_nm": 570, "reflectance_percent": 44}, "interband_ε2": {"0.5 eV": 52, "0.75 eV": 50, "1 eV": 41, "1.25 eV": 30, "1.5 eV": 21, "2 eV": 15, "3 eV": 16, "5 eV": 9.9}, "colour_CIELAB": {"L*": 73, "a*": 1, "b*": 0, "C*": 1}, "sunlight_absorbed_by_an_opaque_piece_percent": 44, "daylight_through_a_10_nm_film_percent": 29, "width_of_hyperbolic_range_eV": 0.0, "absorption_of_a_small_sphere_in_water_um2_per_um3": {"400 to 700 nm": 14, "700 to 1350 nm": 5.4}, "mean_interband_ε2_from_800_to_2500_nm": 38}, "ground_state": {"method": "r²SCAN", "program": "dft", "energy_above_hull_meV_per_atom": 54, "magnetic_order": "none"}, "notes_on_the_results": {"notes": ["The free electrons' plasma energy is 3.53 eV (5.2 along a, 2.5 along b and 1.9 along c). The plasmon is given for light polarised along a, where the crystal conducts best. That polarisation's ε₁ first rises through zero at 2.09 eV, but with an ε₂ of 12 that is too damped to count as a plasmon. The lowest zero that is sharp, or has little loss, is the plasmon at 13.13 eV.", "For light polarised along a, the ε₂ of the transitions between bands is already over 1 at 0.3 eV, the lowest energy that is looked at, so no onset is given. A clear window, in which it stays under 1 just above the plasmon, is looked for only where the plasmon lies under 5 eV.", "At 633 nm, by axis, ε is −1.7 + 13i along a, 5.4 + 15i along b and 2.8 + 18i along c. Depending on the polarisation, it reflects 49% along a, 44% along b and 50% along c, a contrast of 6 points.", "The absorption of a small sphere of it in water has no strong, clear peak between 0.5 and 5 eV, but rises to 48 μm² per μm³ by 5 eV. The sphere's plasmon needs ε₁ near −3.5 and a small ε₂.", "From 0.3 eV, the lowest energy that is looked at, to 2.08 eV, ε₁ is negative for one polarisation and positive for another, and that is the widest of several such stretches. But to count as hyperbolic it has to be larger in size than ε₂ in both, and no such range is 0.05 eV wide. Within that stretch it comes nearest at 0.88 eV, where ε is −31 + 48i along a, 1.4 + 56i along b and 18 + 35i along c."]}, "run_times": {"this_property": ["r²SCAN single point with independent-particle optics (14 atoms, 324 k-points, 185 bands, k·p interpolation between the k-points): 2.7 min on 4 vCPUs (AMD EPYC)."]}}